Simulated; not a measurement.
{"formula": "AgCuAs2O6", "space_group": "C2/c", "property": "elastic stiffness", "method": {"name": "r²SCAN, from the stresses under strains of about 1% with the atoms relaxed, at 0 K", "program": "dft", "known_error": "In our tests of r²SCAN on semiconductors and insulators without moments, the bulk modulus was typically 6% from the measured one (167 crystals), and the shear modulus 4%, mostly too high (57). The strained cells have tetrahedra with Blöchl's correction."}, "notes": ["The constants are the independent ones, in Voigt's notation, with x along a and y in the plane of a and b.", "The remaining notes are on the crystal's structure and ground state.", "r²SCAN binds monovalent Cu in oxides too weakly against divalent Cu and the metal, by about 0.1 eV for each Cu atom in our test against measurement. So it makes Cu₂O unstable against CuO and Cu, though the real one is stable.", "r²SCAN puts Cu's and Ag's filled d levels too high, so such a compound's gap is typically 0.8 to 1.5 eV too narrow, and can close."], "structure": {"cell": {"a": 10.716, "b": 10.468, "c": 5.182, "beta": 106.85}, "sites": [["Ag", "4e", 0, 0.0991, 0.25], ["Cu", "4e", 0, 0.7402, 0.25], ["As", "8f", 0.2007, 0.4125, 0.2078], ["O", "8f", 0.1198, 0.2787, 0.0983], ["O", "8f", 0.1382, 0.0901, 0.6966], ["O", "8f", 0.1404, 0.4618, 0.4753]], "relaxed_in": "r²SCAN", "starting_structure": "a calculated one from the Alexandria database"}, "values": {"bulk_modulus_GPa": null, "shear_modulus_GPa": null, "young_modulus_GPa": null, "poisson_ratio": null, "elastically_stable": false, "elastic_constants_GPa": {"C11": 64.4, "C12": 42.4, "C13": 58.1, "C22": 58.6, "C23": 55.4, "C33": 118, "C44": 6.0, "C55": 23.8, "C66": 14.1, "C15": 16.3, "C25": 8.6, "C35": 21.3, "C46": -11.6}, "density_g_per_cm3": 4.98}, "ground_state": {"method": "r²SCAN", "program": "dft", "energy_above_hull_meV_per_atom": 97, "magnetic_order": "none"}, "notes_on_the_results": {"notes": ["The crystal is mechanically unstable, and has no moduli: a strain in the proportions ε₄ = 1, ε₆ = 0.7 lowers its energy."]}, "run_times": {"this_property": ["r²SCAN relaxation in a fixed cell for the elastic constants, 9 runs (20 atoms, 768 k-points): from 45 s (9 steps) to 3.1 min (10 steps) on 16 vCPUs, summing to 15 min.", "r²SCAN single point for the elastic constants (20 atoms, 768 k-points): 40 s on 16 vCPUs (Intel Xeon).", "Together these used 4.1 vCPU-hours."]}}